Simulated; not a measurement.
{"formula": "Fe2Pd9Sb", "space_group": "P4/mmm", "property": "Bader charges", "method": {"name": "r²SCAN, with Bader's analysis of the density", "program": "our DFT code", "known_error": "In our tests on over 100 crystals, our DFT code's and VASP's mean charges of an element differed by 0.01 e in the median, and by about 0.3 e at most, in perchlorates, where our DFT code's match a calculation with all the electrons."}, "notes": ["Sites are numbered by element in the order of the structure's list, and are given only where an element's atoms differ by 0.05 e or more.", "A Bader charge is not an oxidation state: in a salt it's usually smaller, and in an alloy it also counts how the atoms share the space.", "Our own script averages the atoms' charges, and gives any maximum of the density on a bond between two like atoms of a non-metal or metalloid to those atoms.", "Electrons between the atoms, as in an electride, count as an atom's unless the density has a maximum there.", "The values leave out spin–orbit coupling.", "The remaining notes are on the crystal's structure and ground state.", "r²SCAN puts the magnetic metals Cr, Fe and Co too low in energy beside many of their compounds, so one that has been made can seem unstable, most of all where that element is among its competing phases.", "r²SCAN can give a metal moments that are too large, or that the real one lacks, and can choose the wrong order."], "structure": {"cell": {"a": 3.924, "c": 11.705}, "sites": [["Fe", "2g", 0, 0, 0.34], ["Pd", "1c", 0.5, 0.5, 0], ["Pd", "2e", 0, 0.5, 0.5], ["Pd", "2h", 0.5, 0.5, 0.3378], ["Pd", "4i", 0, 0.5, 0.1765], ["Sb", "1a", 0, 0, 0]], "relaxed_in": "r²SCAN", "starting_structure": "a calculated one from the Alexandria database"}, "values": {"mean_charges_e": {"Fe": 0.85, "Pd": -0.26, "Sb": 0.64}, "charges_of_unlike_sites_e": {"Pd1": -0.25, "Pd2": -0.3, "Pd3": -0.26, "Pd4": -0.24}, "mean_basin_volumes_Å3": {"Fe": 10.9, "Pd": 15.7, "Sb": 16.9}}, "ground_state": {"method": "r²SCAN", "program": "our DFT code", "energy_above_hull_meV_per_atom": 26, "magnetic_order": "antiferromagnetic"}, "run_times": {"this_property": ["Our DFT code, r²SCAN single point with Bader charges (24 atoms, 324 k-points, spin-polarised): 89 s on 16 vCPUs (AMD EPYC)."]}}